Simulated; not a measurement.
{"formula": "FeIr3", "space_group": "Cmmm", "property": "magnetic ground state among collinear orders", "method": {"name": "r²SCAN", "program": "dft", "known_error": "On metals of V to Ni other than oxides and halides in our tests, it told rightly whether a magnet has a net moment or is an antiferromagnet in 82 of 96, made strong magnets' net moments 14% too large on average, and gave moments to 13 of 22 that have no magnetic order. Its competing phases and elements may have used one too. Put on one zero, their energies agreed within 0.13 meV per atom in nine of ten, but about one magnetic run in fifty ended in another state."}, "notes": ["The moments are spins alone, and a site's is that within a sphere whose radius is about 0.4 of its atom's shortest bond.", "The values with spin–orbit coupling rest on a further run, with no atom moved and the spins started along c. All the others leave it out.", "r²SCAN puts the magnetic metals Cr, Fe and Co too low in energy beside many of their compounds, so one that has been made can seem unstable, most of all where that element is among its competing phases.", "r²SCAN can give a metal moments that are too large, or that the real one lacks, and can choose the wrong order."], "caution": "Some of these results are doubtful; see the notes after them.", "structure": {"cell": {"a": 5.424, "b": 7.513, "c": 2.713}, "sites": [["Fe", "2a", 0, 0, 0], ["Ir", "2b", 0.5, 0, 0], ["Ir", "4f", 0.25, 0.25, 0.5]], "relaxed_in": "r²SCAN", "starting_structure": "a calculated one from the Alexandria database"}, "values": {"magnetic_order": "antiferromagnetic", "kind_of_order_is_decided_in_this_method": true, "net_moment_μB_per_formula_unit": 0.0, "site_moments_μB": {"Fe": [3.26, -3.26]}, "with_spin_orbit": {"sizes_of_spin_moments_μB": {"Fe": 3.25}}, "without_it_on_the_same_k_points": {"sizes_of_spin_moments_μB": {"Fe": 3.27}}, "list_of_orders": [{"order": "the ground state's order (spins opposed in none of the Fe–Fe pairs at 2.71 Å and all at 4.67 Å)", "energy_meV_per_magnetic_atom": -131}, {"order": "spins opposed in none of the Fe–Fe pairs at 2.71 Å and 3/4 at 4.67 Å", "energy_meV_per_magnetic_atom": -118}, {"order": "spins opposed in all of the Fe–Fe pairs at 2.71 Å and none at 4.67 Å", "energy_meV_per_magnetic_atom": -107}, {"order": "spins opposed in none of the Fe–Fe pairs at 2.71 Å and half at 4.67 Å", "energy_meV_per_magnetic_atom": -94}, {"order": "parallel spins", "energy_meV_per_magnetic_atom": 0}]}, "ground_state": {"method": "r²SCAN", "program": "dft", "energy_above_hull_meV_per_atom": 7}, "notes_on_the_results": {"notes": ["By their coarse meshes of k-points, the list's energies can be several meV off.", "Spins are parallel out to 2.71 Å, and opposed in all of the Fe–Fe pairs at 4.63 Å and in all at 5.37 Å. The spins form alternating (010) layers, 3.8 Å apart.", "This is the lowest state found from 12 collinear starts. The list's distances and energies, per Fe, are from rougher runs with fewer k-points, on the structure relaxed from parallel spins. With the two compared states relaxed and with the full k-points, this state lies 134 meV per Fe below parallel spins. The list leaves out further states, from −52 up."]}}